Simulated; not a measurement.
{"formula": "Ba2ScZn3Sn4", "space_group": "P-4m2", "property": "Mössbauer parameters", "of": {"nucleus": "119Sn"}, "method": {"name": "r²SCAN", "program": "dft", "known_error": "In our tests its isomer shifts missed 27 measured ones by 0.12 mm/s on average, and its splittings were typically a quarter off, and too large for tin(II)."}, "notes": ["The parameters are for atoms at rest. Velocities are for the γ ray of 23.87 keV. The splitting has the sign of eQVzz, for the excited level's tabulated quadrupole moment Q of −132 mb (Stone, IAEA, INDC(NDS)-0833, 2021). A site's number counts its element's sites in the structure's order.", "The isomer shift is against CaSnO₃ or SnO₂, from the density at the nucleus by a straight line that is fitted to the measured shifts of 27 sites. How well it ranks similar crystals hasn't been tested.", "Spin–orbit coupling is left out, which can move the gradients at and beside Sn. In our tests it moved some heavy elements' by next to nothing, and Bi's in Bi₂Se₃ by over half."], "values": {"sites": {"Sn1": {"isomer_shift_mm_per_s": 2.28, "quadrupole_splitting_mm_per_s": 1.54, "Vzz_1e21_V_per_m2": -18.6, "asymmetry": 0, "Vzz_axis": "along c"}, "Sn2": {"isomer_shift_mm_per_s": 2.28, "quadrupole_splitting_mm_per_s": 1.56, "Vzz_1e21_V_per_m2": -18.8, "asymmetry": 0, "Vzz_axis": "along c"}, "Sn3": {"isomer_shift_mm_per_s": 1.84, "quadrupole_splitting_mm_per_s": 1.83, "Vzz_1e21_V_per_m2": -21.7, "asymmetry": 0.35, "Vzz_axis": "at right angles to c"}}, "mean_isomer_shift_mm_per_s": 2.06}, "structure": {"cell": {"a": 4.811, "c": 11.621}, "sites": [["Ba", "2g", 0, 0.5, 0.2633], ["Sc", "1a", 0, 0, 0], ["Zn", "1b", 0.5, 0.5, 0], ["Zn", "2g", 0, 0.5, 0.6249], ["Sn", "1c", 0.5, 0.5, 0.5], ["Sn", "1d", 0, 0, 0.5], ["Sn", "2g", 0, 0.5, 0.8615]], "relaxed_in": "r²SCAN", "starting_structure": "a calculated one from the Alexandria database"}, "ground_state": {"method": "r²SCAN", "program": "dft", "energy_above_hull_meV_per_atom": 37, "magnetic_order": "none"}, "notes_on_the_results": {"notes": ["By Löwdin's projections, Sn1's valence shell holds 1.60 s and 3.11 p electrons, of which the p orbital along the axis of Vzz holds 1.22 electrons, and the two across it 0.94 each on average; Sn2's valence shell holds 1.59 s and 3.11 p electrons, of which the p orbital along the axis of Vzz holds 1.21 electrons, and the two across it 0.95 each on average; Sn3's valence shell holds 1.48 s and 3.60 p electrons, of which the p orbital along the axis of Vzz holds 1.27 electrons, and the two across it 1.17 each on average. These counts move charge from anions to cations, so they compare only between sites with like neighbours, and to about 0.03 electron. In our tests such counts followed large changes of a gradient, but not always those of about 10%. In a few test crystals an s electron was worth about +3.6 mm/s of shift, and a p electron −0.4."]}, "run_times": {"this_property": ["r²SCAN single point with electric field gradients, 2 runs (10 atoms): 18 s (726 k-points) and 31 s (1,440 k-points) on 16 vCPUs (AMD EPYC).", "r²SCAN single point (10 atoms, 300 k-points): 43 s on 4 vCPUs (AMD EPYC).", "Together these used 16 vCPU-minutes."]}}